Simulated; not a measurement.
{"capacitor": "A film of polar (Pca2₁) HfO₂ (001), 8 cation planes thick, at the polar bulk's lattice, between Au(111) electrodes", "model": "It's a periodic stack at 0 K, which starts as one domain with abrupt, coherent interfaces, though the search may move their outermost anions. One slab of the electrode joins the film's top to the next image's bottom, which shorts the capacitor. The cell's area is 78.5 Å², each plane has 6 of the film's cations, and the electrodes are strained onto it. Unless a change is named, the film starts stoichiometric, with each face ending in half of a plane of O, one for each outermost cation. Polarisation is counted from the cubic fluorite's, with every O kept between its two planes of cations.", "method": "Plane-wave PAW DFT in VASP 6.6.1 at 520 eV, with 2 irreducible k-points, Gaussian smearing of 0.15 eV and no spin. For each face the learned potential PET-MAD proposed structures, from a basin-hopping search of the registry and the outermost atoms' places, at one orientation of the electrode. Where it found several low ones, they were ranked by three DFT steps each, in a film of 6 cation planes whose middle was held as in the bulk. The whole stack's atoms and its third cell vector were then relaxed in r²SCAN+rVV10, with PET-MAD proposing the steps. Every other method is a single point on that structure. A barrier is the distance from the Fermi level to the film's band edge, extrapolated to its outermost cations along the straight line of the electrostatic potential at its middle's atoms, whose slope is the field. In a polar (001) fluorite that line is fitted with a tail from each face, which falls to 31% a plane, so its field is the one that the middle would have without the faces' distortions. r²SCAN+rVV10's edges are those of a crystal that repeats the film's middle, on a Γ-centred mesh and without spin–orbit coupling. Each other method's edges are those, moved by its difference from r²SCAN+rVV10 in the bulk. r²SCAN+rVV10, PBEsol, LDA and RPBE, whose gaps are too small, are each self-consistent in the whole stack, as is TASK, whose gap is wider. The values with HSE06's edges keep r²SCAN+rVV10's potential and Fermi level in the stack. The polarisation is the Berry phase of the crystal that repeats the middle, and the displacement field adds the electrons' response to the film's field, by PBEsol's optical permittivity. A layer's offset is null where it lacks a fifth or more of the bulk's anions. A contact is a pair within 1.2 times the sum of its covalent radii, and isn't a bond where anions lie between two metals.", "known_errors": "These ideal interfaces miss our marks against measured ones, which are rough, oxidised and full of defects. Our 52 barriers with HSE06's edges are a mean of 0.6 eV (28%) off, counting three that we couldn't calculate as wholly wrong, and their changes between electrodes 0.47 eV (94%), with 71% of signs right. In GaN the Fermi level always came out too near the valence band, by up to 1.2 eV. In our own tests, HSE06 in the whole stack differed from its edges alone by a mean of 0.15 eV, and by up to 0.7 (25%). An electrode twice as thick moved two stacks' barriers by up to 0.07 eV (3%), and Quantum ESPRESSO matched VASP's PBEsol barriers to a mean of 0.01 eV (under 1%). The barriers' changes on switching also miss our mark. Eight are a mean of 0.7 eV (130%) from measured ones, which is worse than guessing no change. SrRuO₃'s screening length on BaTiO₃ is 2.1 and 3.4 times two measured ones. An electrode twice as thick moved two stacks' changes by 0.05 eV (14 and 10%). Faces of nearly the same energy can have very different barriers, and the search can miss a lower one. Between HfO₂, Hf₀.₅Zr₀.₅O₂ and ZrO₂ on one electrode, beyond the usual shift between those films, 30% of the barriers differed by over 0.25 eV (14% of their mean), and the worst by 2.5 eV, which can reverse the change on switching. So such a difference may come from the face that was found, and not from the film or electrode.", "numerical_checks": "The relaxation took 15 DFT points, and left a largest force of 0.031 eV/Å. With the faces' tails fitted, r²SCAN+rVV10's voltage across the film, as the top's barrier less the bottom's, is 0.16 V, where a plain line gives 0.03. A single point with spin ended with no moment over 0.05 µB. A finer k-mesh moves PBEsol's barriers by up to 0.002 eV (0.1% of its gap), and the voltage across the film from 0.125 to 0.128 V (by 3%).", "the_film's_bulk": {"lattice": "stress-free", "atoms_in_its_cell": 12, "that_cell's_r²SCAN+rVV10_edges_A": [5.221, 5.012, 5.035], "angles_deg": [90.0, 90.0, 90.0], "gaps_eV": {"r²SCAN+rVV10": 4.95, "PBEsol": 4.36, "LDA": 4.28, "RPBE": 4.54, "TASK": 5.82, "HSE06": 6.12}, "the_polar_phase's_r²SCAN+rVV10_polarisation_across_the_film_uC_per_cm2": 54.8, "its_PBEsol_optical_permittivity": 5.0}, "the_electrodes": {"crystal": "fcc Au", "face": "Au(111)", "r²SCAN+rVV10_bulk_a_b_c_A": [4.112, 4.112, 4.112], "principal_strains_to_fit_the_film_percent": [3.7, 3.4], "atomic_planes": 5, "atoms_in_its_first_plane": {"Au": 10}}, "on_switching": {"about": "The downward state is the upward one inverted. Each polarity has its own lowest interfaces, so these include any change in their bonding or registry, which a real electrode may not follow. The effective screening length is ε₀ times the barrier's change over the displacement field's, and is negative where that bonding outweighs the imperfect screening.", "either_electrode": {"electron_barrier_with_the_polarisation_pointing_away_less_towards_it_eV": {"r²SCAN+rVV10": -0.16, "PBEsol": -0.12, "LDA": -0.1, "RPBE": -0.13, "TASK": -0.15, "the_methods_agree_in_sign": "yes", "PBEsol_on_a_finer_k-mesh": -0.13}, "r²SCAN+rVV10_effective_screening_length_A": -0.012}}, "polarised_upwards": {"outcome": "It stays polar, with 102% of the bulk's polarisation across its middle.", "between_the_outermost_cation_planes_A": 17.57, "barriers_at_the_bottom_and_top_eV": {"HSE06's edges on r²SCAN+rVV10's line-up": {"for_electrons": [3.58, 3.73], "for_holes": [2.61, 2.46]}, "r²SCAN+rVV10": {"for_electrons": [3.15, 3.31], "for_holes": [1.87, 1.71]}, "PBEsol": {"for_electrons": [2.85, 2.97], "for_holes": [1.59, 1.46]}, "LDA": {"for_electrons": [2.76, 2.87], "for_holes": [1.59, 1.48]}, "RPBE": {"for_electrons": [2.96, 3.09], "for_holes": [1.66, 1.52]}, "TASK": {"for_electrons": [3.77, 3.91], "for_holes": [2.12, 1.98]}, "PBEsol_on_a_finer_k-mesh": {"for_electrons": [2.85, 2.97], "for_holes": [1.59, 1.46]}}, "upward_field_in_the_film_MV_per_cm": {"r²SCAN+rVV10": 0.9, "PBEsol": 0.7, "LDA": 0.6, "RPBE": 0.8, "TASK": 0.8}, "r²SCAN+rVV10_in_the_middle": {"upward_polarisation_of_its_structure_at_no_field_uC_per_cm2": 56.1, "upward_displacement_field_uC_per_cm2": 56.5, "strain_across_the_film_percent": -0.4}, "r²SCAN+rVV10_cation_planes_from_the_bottom": {"height_A": [0.0, 2.69, 5.21, 7.73, 10.24, 12.74, 15.23, 17.57], "cations'_offset_above_their_layer's_anions_A": [null, 0.37, 0.29, 0.3, 0.3, 0.31, 0.34, null], "that_offset_in_the_bulk_A": [0.29, 0.29, 0.29, 0.29, 0.29, 0.29, 0.29, 0.29], "states_at_the_Fermi_level_per_eV_and_cation": [0.011, 0.0011, 7.4e-05, 1.3e-05, 4.7e-05, 0.00038, 0.0031, 0.057], "nearest_phase_of_each_pair_of_neighbouring_layers": ["polar upwards, but distorted", "polar upwards", "polar upwards", "polar upwards", "polar upwards", "polar upwards", "polar upwards, but distorted"], "cations'_mean_Bader_charge_e": [2.6, 2.66, 2.67, 2.67, 2.67, 2.67, 2.66, 2.54]}, "r²SCAN+rVV10_interfaces": {"bottom": {"outermost_cations_to_the_electrode's_first_plane_A": 3.3, "that_plane's_buckling_A": 0.29, "outermost_non-metals'_heights_beyond_those_cations_A": {"O": [1.09, 1.1, 1.14, 1.18, 1.24, 1.26]}, "contacts_from_the_film_to_the_electrode": [{"pair": "O–Au", "per_nm2": 7.6, "shortest_and_mean_A": [2.12, 2.22]}, {"pair": "Hf–Au", "per_nm2": 10.2, "shortest_and_mean_A": [3.46, 3.59]}], "the_film_is_reconstructed_here": "Its atoms under the outermost cations lie up to 1.3 Å from the bulk's sites.", "Bader_charge_of_the_electrode's_nearer_half_e_per_nm2": 1.78, "outermost_non-metals'_mean_Bader_charges_e": {"O": -1.21}, "search": "PET-MAD relaxed 192 structures, and DFT tried 4. In J/m² over the chosen one they had 0.00, 0.02, 0.09, 0.19 in r²SCAN+rVV10, roughly, and 0.00, 0.03, 0.13, 0.15 on PET-MAD."}, "top": {"outermost_cations_to_the_electrode's_first_plane_A": 2.69, "that_plane's_buckling_A": 0.48, "outermost_non-metals'_heights_beyond_those_cations_A": {"O": [0.02, 0.08, 0.22, 0.31, 0.41, 0.44]}, "contacts_from_the_film_to_the_electrode": [{"pair": "Hf–Au", "per_nm2": 22.9, "shortest_and_mean_A": [2.83, 3.27]}], "the_film_is_reconstructed_here": "Its atoms under the outermost cations lie up to 0.5 Å from the bulk's sites.", "Bader_charge_of_the_electrode's_nearer_half_e_per_nm2": -2.34, "outermost_non-metals'_mean_Bader_charges_e": {"O": -1.26}, "search": "PET-MAD relaxed 192 structures, and DFT tried 4. In J/m² over the chosen one they had 0.00, 0.29, 0.20, 0.27 in r²SCAN+rVV10, roughly, and 0.00, 0.19, 0.20, 0.23 on PET-MAD."}}, "r²SCAN+rVV10_structure": {"formula": "O96Hf48Au50", "cell_A": [[5.221, 0.0, 0.0], [0.0, 15.035, 0.0], [-2.48, -7.033, 32.667]], "only_these_atoms_are_printed": "those from 0.7 Å inside the outermost cations' planes to 3.7 Å outside", "atoms_x_y_z_A": "Au 3.64 9.87 -3.42; Au 1.05 11.27 -3.39; Au 1.02 8.46 -3.39; Au 3.69 12.61 -3.37; Au 3.68 7.02 -3.37; Au 3.61 3.37 -3.26; Au 1.01 5.02 -3.26; Au 1.09 14.10 -3.26; Au 0.97 1.99 -3.14; Au 3.62 0.50 -3.13; O 3.46 6.88 -1.26; O 0.86 5.74 -1.24; O 0.83 8.89 -1.18; O 3.45 3.80 -1.14; O 1.05 13.52 -1.10; O 3.65 14.37 -1.09; O 1.12 1.53 -0.38; O 3.76 11.30 -0.35; Hf 1.76 7.30 -0.22; Hf 4.38 5.41 -0.19; Hf 2.66 12.94 -0.02; Hf 0.04 14.91 -0.01; Hf 0.08 10.13 0.18; Hf 2.66 2.63 0.25; Hf 0.14 12.63 17.52; Hf 2.75 10.19 17.54; Hf 2.74 0.16 17.56; O 4.66 10.79 17.58; Hf 0.13 2.57 17.59; Hf 0.12 7.58 17.60; Hf 2.72 5.19 17.60; O 2.04 12.00 17.65; O 2.02 1.98 17.79; O 4.61 0.79 17.88; O 4.61 5.77 17.97; O 2.00 6.98 18.00; Au 0.24 14.10 19.96; Au 2.84 13.68 20.01; Au 4.60 8.68 20.19; Au 1.98 4.16 20.22; Au 2.01 9.98 20.26; Au 4.55 11.48 20.30; Au 4.61 2.93 20.34; Au 1.90 1.30 20.40; Au 4.44 5.78 20.43; Au 1.84 7.12 20.44"}}, "notes_on_the_results": {"doubts": ["In this stack, the top electrode's plane 1, counted from the film, rearranged, with atoms 0.5 Å (rms) from its crystal's sites."]}, "run_times": ["r²SCAN+rVV10 relaxation of the film's bulk crystal in VASP (12 atoms): 678 s on 32 vCPUs (AMD EPYC).", "r²SCAN+rVV10, PBEsol, LDA, RPBE, TASK band edges of the film's bulk crystal in VASP (12 atoms): 100 s on 32 vCPUs (AMD EPYC).", "HSE06 band edges of the film's bulk crystal in VASP (12 atoms): 1,671 s on 32 vCPUs (AMD EPYC).", "r²SCAN+rVV10 Berry phases and PBEsol optical permittivity of the film's bulk crystal in VASP (12 atoms): 1,045 s on 32 vCPUs (AMD EPYC).", "r²SCAN+rVV10 relaxation of an electrode's bulk crystal in VASP (4 atoms): 206 s on 16 vCPUs (AMD EPYC).", "search for an interface's structure with the learned potential PET-MAD, 2 runs (122 atoms): 574 to 685 s each on 32 vCPUs (AMD EPYC).", "first relaxation of a capacitor with the learned potential PET-MAD, 8 runs (158 to 194 atoms): 18 to 43 s each on 8 vCPUs (AMD EPYC, Intel Xeon).", "r²SCAN+rVV10 relaxation of a capacitor in VASP, with steps from PET-MAD, 9 runs (158 to 194 atoms): 3,032 to 9,606 s each on 32 vCPUs (AMD EPYC, Intel Xeon).", "r²SCAN+rVV10 single point of a capacitor in VASP, with Bader charges by critic2 (194 atoms): 2,879 s on 32 vCPUs (AMD EPYC).", "PBEsol, LDA, RPBE single points of a capacitor in VASP (194 atoms): 3,293 s on 32 vCPUs (AMD EPYC).", "PBEsol single point of a capacitor in VASP (194 atoms): 5,951 s on 32 vCPUs (AMD EPYC).", "r²SCAN+rVV10 single point of a capacitor with spin in VASP (194 atoms): 3,743 s on 32 vCPUs (AMD EPYC).", "TASK single point of a capacitor in VASP (194 atoms): 1,827 s on 32 vCPUs (Intel Xeon).", "r²SCAN+rVV10 band edges and Berry phase of a crystal that repeats the film's middle in VASP (12 atoms): 70 s on 32 vCPUs (Intel Xeon)."]}